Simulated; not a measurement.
{"material": "amorphous Si₆₃Y₂₅Al₁₂ oxide", "nominal_atomic_percent": {"Al": 4.26, "O": 64.48, "Si": 22.38, "Y": 8.88}, "how_its_cells_were_made": "The learned potential PET-MAD-S 1.6 cooled 6 melts of about 100 atoms (starting temperature 3900 to 4200 K) at 85 to 92 K/ps, with its pressure corrected to DFT's, to 45% of their starting temperature, and then to 300 K in a few ps. VASP, in r²SCAN+rVV10 without spin, then relaxed each glass's atoms and volume at 0 K. Springs kept the hot anions from pairing. So fast a quench leaves more disorder than a real glass has, and the composition may really crystallise or unmix.", "cell": "Number 2 of 6. One cell's values scatter about the glass's.", "atoms_in_the_cell": {"Al": 3, "O": 64, "Si": 23, "Y": 9}, "structure": {"method": "A learned potential's quench, last relaxed in r²SCAN+rVV10 by our DFT code.", "cubic_cell_side_angstrom": 11.23, "positions_angstrom": {"Al": [[3.73, 2.12, 9.9], [5.18, 9.24, 10.05], [4.23, 2.41, 5.18]], "O": [[0.64, 4.93, 4.17], [1.22, 7.7, 0.05], [0.76, 7.72, 8.35], [5.96, 8.11, 11.12], [7.22, 3.54, 6.62], [4.25, 6.17, 5.35], [6.49, 3.68, 1.38], [5.51, 10.81, 10.67], [4.88, 10.21, 1.92], [11.11, 3.64, 6.39], [10.98, 1.96, 0.48], [8.79, 10.45, 5.1], [5.35, 2.39, 10.59], [8.79, 2.87, 10.41], [9.34, 0.58, 7.33], [10.47, 9.23, 3.67], [8.99, 5.39, 0.12], [2.4, 9.48, 1.38], [10.43, 8.79, 6.32], [2.68, 0.16, 3.25], [4.34, 5.82, 7.86], [9.02, 0.27, 10.67], [7.08, 0.99, 6.07], [3.03, 3.0, 4.1], [11.2, 5.71, 1.55], [3.45, 9.09, 3.78], [1.8, 8.3, 6.12], [7.47, 10.07, 1.08], [9.82, 9.2, 0.58], [8.41, 2.79, 4.44], [8.0, 9.25, 9.73], [0.99, 4.01, 10.38], [11.12, 6.27, 6.39], [0.24, 11.05, 5.44], [5.8, 2.5, 4.47], [9.23, 4.36, 2.54], [7.37, 4.58, 9.16], [2.26, 1.65, 10.6], [3.36, 10.16, 7.42], [9.88, 5.01, 9.0], [6.11, 6.25, 1.62], [1.72, 6.97, 2.9], [3.75, 3.75, 9.2], [4.44, 1.28, 8.49], [7.94, 7.34, 7.8], [7.42, 9.93, 7.26], [5.65, 8.62, 8.51], [9.2, 7.07, 2.22], [6.37, 8.16, 3.71], [9.08, 5.34, 5.08], [3.43, 8.85, 10.17], [4.52, 4.8, 2.86], [6.99, 4.94, 3.7], [6.31, 1.11, 1.47], [2.11, 4.37, 2.05], [4.08, 2.6, 1.6], [1.95, 1.12, 7.59], [2.6, 6.28, 9.54], [2.14, 5.04, 6.46], [3.86, 0.86, 5.89], [3.79, 7.27, 1.03], [11.0, 1.8, 9.37], [4.97, 5.66, 10.5], [4.39, 3.61, 6.51]], "Si": [[3.37, 10.16, 2.55], [3.38, 3.6, 2.68], [3.77, 5.12, 6.43], [0.39, 7.79, 6.78], [8.51, 4.37, 3.99], [8.64, 9.94, 11.05], [6.08, 4.83, 2.41], [10.36, 9.91, 5.13], [3.43, 0.55, 7.45], [9.84, 1.64, 10.57], [5.56, 2.43, 0.95], [2.69, 8.29, 0.29], [1.16, 5.49, 2.74], [0.63, 4.91, 5.81], [5.24, 6.81, 0.37], [6.01, 10.84, 0.95], [3.85, 5.33, 9.37], [8.18, 11.11, 6.51], [7.3, 8.7, 8.31], [8.74, 4.46, 10.01], [7.12, 2.46, 5.37], [9.56, 5.62, 1.63], [0.86, 2.45, 10.56]], "Y": [[2.38, 10.4, 5.21], [0.08, 8.26, 1.9], [5.93, 3.16, 8.32], [4.49, 7.23, 3.55], [11.19, 1.59, 7.05], [3.06, 8.06, 7.99], [8.65, 5.45, 7.16], [0.48, 6.04, 9.95], [8.11, 8.82, 3.02]]}}, "density": {"method": "The volume that VASP's r²SCAN+rVV10 gave after the learned potential's quench.", "known_error": "It was 4% from the measured density (root mean square) in 45 oxide glasses and dense films.", "g_per_cm3": 2.99}, "thermal_conductivity": {"method": "Calculated by the harmonic theory of Allen and Feldman, in r²SCAN+rVV10 without spin, by our plane-wave PAW DFT code. That relaxed the cell's atoms again at its volume, to 0.003 eV/Å, and found its force constants by perturbation theory, at 500 eV and Γ. They were interpolated to 4×4×4 wavevectors, with the long-ranged forces of the Born charges. A mode's diffusivity sums its couplings to the others by the heat flux, and we gave that sum's delta function a Gaussian's standard deviation of 1.4 meV, which is four spacings of the lower half of the modes. The modes have Bose–Einstein statistics, and the structure is frozen at every temperature. Anharmonicity, the long free paths of sound waves, any electrons' heat and a film's interfaces are left out.", "known_error": "It usually reads low, and it failed its check on films. For about 55 bulk oxide glasses at room temperature, it gave a median 0.8 of the measured value, and 0.65 to 1.1 for eight in ten. About a quarter of those were measured as diffusivities, which we multiplied by our own heat capacities. For 19 oxide and nitride films the median was 0.8 too, but that range was 0.5 to 1.6, and it predicted the changes between one laboratory's films no better than assuming none. In–Zn and In–Ga–Zn oxides read 0.45 to 0.75, and no oxide of Hf or Zr could be checked. Other temperatures are nearly unchecked, and the cold values can be much lower still, as Si₃N₄'s was at 100 K.", "cautions": ["Some of these results are doubtful; see the notes after them."], "at_300_k_w_per_m_k": 0.731, "along_x_y_and_z_at_300_k_w_per_m_k": [0.714, 0.759, 0.72], "by_temperature_w_per_m_k": {"100 K": 0.398, "150 K": 0.53, "200 K": 0.619, "250 K": 0.683, "300 K": 0.731, "400 K": 0.797, "500 K": 0.84, "600 K": 0.868}, "notes_on_the_results": {"cautions": ["In this cell, some interpolated modes away from Γ are imaginary, and are left out."]}}, "dielectric_response": {"method": "Perturbation theory in r²SCAN+rVV10 by our DFT code, on a shifted 2×2×2 mesh, with the ions' part from the harmonic modes at Γ. One soft mode can dominate that part in a cell.", "known_error": "These weren't themselves checked against measurements. In 356 oxide cells both constants were a median 2% above those of a method in VASP, whose static constant erred by about 25% against measured oxides. That one was 1.6 to 1.8 times too high for five of nine films with much La or Zr, and only 0.4 to 0.6 of the four highest measured constants, those of Nb₂O₅, SrTa₂O₆, LaLuO₃ and a bismuth borate.", "electronic_dielectric_constant": 2.57, "static_dielectric_constant": 7.74, "mean_born_charges_e": {"Al": 2.63, "O": -1.77, "Si": 3.19, "Y": 3.58}}, "run_times": ["r²SCAN+rVV10 relaxation, perturbation theory with a field and Allen–Feldman sums in our DFT code (99 atoms): 508 s on 16 vCPUs (AMD EPYC)."]}